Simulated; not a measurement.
{"formula": "WMoS4", "space_group": "P-6m2", "property": "point defect", "of": {"defect": "S on W's site"}, "method": {"name": "r²SCAN+rVV10 supercell at one k-point, searched from several starting structures in PBEsol, corrected for its size, and set against HSE06's band edges", "program": "VASP 6.6.1, with our DFT code for the band edges and the permittivity, and pydefect 0.10.1 for the correction", "known_error": "This sort of defect wasn't checked systematically, but donors' levels deeper than 0.1 eV were 0.4 eV from measured ones on average, and anion vacancies' 0.6 eV; formation energies were 0.5 eV off for Schottky and Frenkel pairs, nearly all in halides, and a like calculation of neutral oxygen vacancies was 0.8 eV off."}, "notes": ["Charges from +2 to −2 were calculated, in a supercell of 54 atoms whose images lie 9.5 Å apart. There, at one mean-value k-point, away from Γ, VASP relaxed 15 defect structures with PBEsol, and then, with r²SCAN+rVV10, the best at each charge that the defect held. A relaxation stops, often at its first step in the second functional, once it is predicted to gain under 4 meV more in the first or 8 meV in the second, and that gain is counted. One that runs out of steps may have up to 50 meV left. The size correction (after Kumagai and Oba) uses a static permittivity of 5.6 to 14.1 by axis."], "caution": "Some of these results are doubtful; see the notes after them.", "values": {"host_band_gap_eV": 1.37, "stable_charges": [0, -1], "transition_levels": [{"charges": "0/-1", "above_valence_band_eV": 0.92, "below_conduction_band_eV": 0.45}], "formation_energy_with_fermi_level_at_valence_band_top_eV": {"+1": 3.71, "0": 3.42, "-1": 4.34, "-2": 5.77}, "formation_energy_with_fermi_level_in_mid_gap_eV": 3.42, "growth_for_these_energies": {"favours_the_defect": "most", "chemical_potentials_from_elements_at_0_K_eV": {"S": 0.0, "W": -2.75}, "in_equilibrium_with": ["elemental S", "solid MoS₂ from the Materials Project"]}, "opposite_growth": {"chemical_potentials_from_elements_at_0_K_eV": {"S": -1.38, "W": 0.0}, "in_equilibrium_with": ["elemental W", "solid MoS₂ from the Materials Project"], "adds_to_formation_energy_eV": 4.12}, "unpaired_electrons": {"0": 0, "-1": 1}, "capture_of_a_carrier": {"charge_before": -1, "captures": "hole", "zero_phonon_line_eV": 0.92, "relaxation_energy_eV": 0.03, "mean_phonon_energy_meV": null, "huang_rhys_factor": null, "classical_barrier_to_nonradiative_capture_eV": null, "emission_peak_if_radiative_eV": 0.89, "emission_width_at_300_K_eV": 0.09}}, "structure": {"cell": {"a": 3.171, "c": 12.464}, "sites": [["W", "1a", 0, 0, 0], ["Mo", "1d", "1/3", "2/3", 0.5], ["S", "2g", 0, 0, 0.3751], ["S", "2h", "1/3", "2/3", 0.1253]], "relaxed_in": "r²SCAN+rVV10", "starting_structure": "a calculated one from the Alexandria database"}, "ground_state": {"method": "r²SCAN+rVV10", "program": "our DFT code", "energy_above_hull_meV_per_atom": 0, "magnetic_order": "none"}, "notes_on_the_results": {"notes": ["Aligned by the mean electrostatic potential, HSE06's valence-band top lies 0.25 eV below r²SCAN+rVV10's, and its conduction-band bottom 0.09 eV above r²SCAN+rVV10's, whose gap is 1.02 eV with the supercell's settings. These values leave out spin–orbit coupling, which narrows the ground state's gap by 0.02 eV. Unless it is said below, a deep level stays put while those edges move, so its depth changes by that edge's shift.", "No positive state was found to be stable in the gap (though the crossing (+1/0) lies only 0.29 eV inside the valence band).", "At a charge of 0, it has 4 S at 2.29 Å and 2 W at 2.60 Å, where W had 6 S at 2.41 Å (of which 2 S are now 3.03 Å away), and lies 0.7 Å off the site. At a charge of −1, with one unpaired electron and 62% of the atoms' spin on two W, it has 4 S at 2.30 Å and 2 W at 2.61 Å, where W had 6 S at 2.41 Å (of which 2 S are now 3.04 Å away), and lies 0.7 Å off the site.", "At a charge of −1 the defect can capture a hole from the valence-band top, which frees 0.92 eV. The atoms then move, by 0.5 amu^½ Å in mass-weighted distance, and give 0.03 eV to phonons, so the emission peaks at 0.89 eV. They relax too little within the cell for the phonons' energy to be told from noise, but by a classical estimate the band is 0.09 eV wide at half its height at 300 K. As it came, that energy is 41 meV, for a Huang–Rhys factor of 0.6, which is only for information. The two states' parabolas cross 7.8 eV up, which is the classical barrier to capture without light. Any error in HSE06's gap passes into these energies. With so little relaxation the barrier can't be told from noise either. In our tests in GaN, this method's emission peaks were 0.15 to 0.9 eV too low.", "At a charge of +1, where it isn't stable, the last carriers may be the band's own, which only so small a cell holds near the defect. Only the nearest neighbours are listed, so longer bonds may be left out.", "The remaining notes are on the crystal's structure and ground state.", "The crystal's relaxation began in space group P3m1 with 6 atoms in the primitive cell, and ended within 0.03 Å of the higher symmetry of space group P-6m2.", "At its size, the gap in r²SCAN+rVV10 is typically 20 to 40% too narrow, by our tests, and can be under half the real one."]}, "run_times": {"this_property": ["Our DFT code, r²SCAN single point, 2 runs (6 atoms): 5 s (98 k-points) and 8 s (432 k-points) on 4 vCPUs (AMD EPYC).", "Our DFT code, r²SCAN single point with band energies, 3 runs (6 atoms, 225 k-points): from 5 s (bands at 17 k-points) to 13 s (bands at 179 k-points) on 4 vCPUs (AMD EPYC), summing to 24 s.", "Our DFT code, HSE06 single point with band energies (6 atoms, 225 k-points, bands at 1 k-point): 37 s on 16 vCPUs (AMD EPYC).", "Our DFT code, HSE06 single point (6 atoms, 225 k-points): 27 s on 16 vCPUs (AMD EPYC).", "Our DFT code, r²SCAN DFPT Γ-point phonons, permittivity and Born charges with their ground state (6 atoms, 225 k-points, 4,704-point non-uniform k-mesh for the field's response in a reduced basis): 7.6 min on 16 vCPUs (AMD EPYC).", "pydefect, finite-size charge corrections, 14 runs: 2 to 3 s each on 4 vCPUs, summing to 40 s.", "Its runs, timed or not, include those on the perfect crystal, and any on an element, but not those behind its hull of competing phases."]}}